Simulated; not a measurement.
{"formula": "Ti2MnGa2", "space_group": "P4/mbm", "property": "relaxed structure and formation energy", "method": {"name": "r²SCAN", "program": "dft", "known_error": "On magnetic metals in our tests, it missed measured formation enthalpies by 0.08 eV per atom and volumes by 2% on average. Its competing phases and elements may have used any of our builds. Put on one zero, their energies agreed within 0.13 meV per atom in nine of ten, but about one magnetic run in fifty ended in another state."}, "notes": ["A learned potential took the relaxation's first steps, and DFT finished it. No distortion of lower symmetry was looked for, except any that an order of spins or orbitals brings, so the crystal may be unstable against one.", "The hull is built from a list of measured and predicted phases of these elements, in the same method. Most of those were relaxed by a learned potential and then loosely by DFT, which in a few left the potential's cell as it was.", "In our tests the cohesive energies of 22 transition metals missed by 0.4 eV per atom on average, and a compound carries its elements' errors in proportion.", "The states at the Fermi level are averaged over about 0.1 eV.", "The formation energy is relative to ω-Ti (lower in r²SCAN than its usual form), antiferromagnetic δ-Mn (lower in r²SCAN than its usual form) and α-Ga.", "Our list of phases has no other structure of this formula, so none was compared.", "r²SCAN can give a metal moments that are too large, or that the real one lacks, and can choose the wrong order."], "structure": {"cell": {"a": 6.638, "c": 3.59}, "sites": [["Ti", "4g", 0.1675, 0.6675, 0], ["Mn", "2b", 0, 0, 0.5], ["Ga", "4h", 0.366, 0.866, 0.5]], "relaxed_in": "r²SCAN", "before_relaxation": {"source": "a calculated one from the Alexandria database", "space_group": "P4/mbm", "cell": {"a": 6.585, "c": 3.599}, "sites": [["Ti", "4g", 0.1698, 0.6698, 0], ["Mn", "2b", 0, 0, 0.5], ["Ga", "4h", 0.3655, 0.8655, 0.5]]}}, "values": {"formation_energy_eV_per_atom": -0.403, "energy_above_hull_meV_per_atom": 39, "cohesive_energy_eV_per_atom": 4.06, "band_gap_eV": 0.0, "states_at_fermi_level_per_eV_per_atom": 0.8, "unenhanced_sommerfeld_coefficient_mJ_per_K2_per_mol_of_atoms": 1.88, "density_g_per_cm3": 6.09, "volume_Å3_per_atom": 15.82, "magnetic_order": "ferrimagnetic", "kind_of_order_is_decided_in_this_method": true, "net_moment_μB_per_formula_unit": 1.72, "dimensions_of_bonding": 3, "is_polar": false, "nearest_neighbours_Å": {"Ga–Ga": 2.52, "Mn–Ga": 2.59, "Ti–Ga": 2.59}, "neighbours": {"Ti": "6 Ga (2 at 2.59 and 4 at 2.70 Å), 4 Mn at 3.05 Å and 7 Ti (1 at 3.14, 4 at 3.50 and 2 at 3.59 Å)", "Mn": "4 Ga at 2.59 Å and 8 Ti at 3.05 Å [distorted cuboctahedron]", "Ga": "1 Ga at 2.52 Å, 2 Mn at 2.59 Å and 6 Ti (2 at 2.59 and 4 at 2.70 Å)"}, "shortest_distances_of_other_pairs_Å": {"Mn–Mn": 3.59}, "lowest_mixture_of_other_formulas": [{"formula": "Ti4MnGa3", "space_group": "I4/mcm", "share_of_atoms": 0.667, "formation_energy_eV_per_atom": -0.485, "structure_is_from": "our own calculations"}, {"formula": "TiMnGa2", "space_group": "P4/mmm", "share_of_atoms": 0.267, "formation_energy_eV_per_atom": -0.404, "structure_is_from": "Alexandria"}, {"formula": "Mn3Ga", "space_group": "I4/mmm", "share_of_atoms": 0.067, "formation_energy_eV_per_atom": -0.172, "structure_is_from": "the Materials Project"}], "energy_above_that_mixture_meV_per_atom": 39}, "run_times": {"relaxation_and_ground_state": ["The learned potential PET-OMat, first guess at the structure, which DFT may not use (10 atoms): 9 s on 4 vCPUs (AMD EPYC).", "r²SCAN single point, 2 runs (10 atoms, spin-polarised): 40 s (300 k-points, light settings) and 44 s (72 k-points) on 4 vCPUs.", "r²SCAN relaxation, 4 runs (spin-polarised): from 10 s (10 atoms, 224 k-points, 6 steps) to 38 s (20 atoms, 126 k-points, 7 steps) on 16 vCPUs (AMD EPYC), summing to 1.8 min.", "r²SCAN single point, 6 runs (spin-polarised): from 17 s (10 atoms, 300 k-points, light settings) to 45 s (10 atoms, 384 k-points, light settings) on 4 vCPUs, summing to 2.5 min.", "r²SCAN single point, 11 runs (spin-polarised): from 11 s (20 atoms, 150 k-points, light settings) to 52 s (20 atoms, 288 k-points) on 16 vCPUs (AMD EPYC), summing to 4.0 min.", "r²SCAN single point with band energies (10 atoms, 576 k-points, bands at 158 k-points, spin-polarised): 18 s on 16 vCPUs (AMD EPYC).", "Together these used 1.9 vCPU-hours."]}}